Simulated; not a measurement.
{"formula": "TiO2", "space_group": "I4_1/amd", "property": "infrared spectrum", "method": {"name": "r²SCAN, from the harmonic vibrations at Γ and the Born charges", "program": "dft", "known_error": "In our tests of r²SCAN on 200 measured infrared and Raman lines of 41 crystals, half of the frequencies were within 1.6% and nine in ten within 7%, soft ones worst, but no intensity was compared with a measurement."}, "notes": ["The lines are at their harmonic, transverse frequencies. Stability away from Γ wasn't calculated. Intensities are areas, averaged over directions and for a mole of the formula as it's written. A relative one has the largest as 100, and is null where symmetry forbids the line. Brackets give the direction of the field that is absorbed. Only the main shares of the kinetic energy are given. A line with no motion named may still stretch bonds.", "The remaining notes are on the crystal's structure and ground state.", "The gap in r²SCAN is typically 20 to 30% too narrow, by our tests."], "values": {"infrared_active_lines": 3, "strongest_line_cm-1": 238, "its_intensity_km_per_mol": 3264, "total_intensity_km_per_mol": 6887, "highest_polar_longitudinal_frequency_cm-1": 860, "lines": [{"frequency_cm-1": 137, "symmetry": "Eg", "relative_intensity": null, "raman_active": true, "kinetic_energy": "Ti 100%"}, {"frequency_cm-1": 184, "symmetry": "Eg", "relative_intensity": null, "raman_active": true, "kinetic_energy": "O 100%"}, {"frequency_cm-1": 238, "symmetry": "Eu (⊥ c)", "relative_intensity": 100, "raman_active": false, "kinetic_energy": "O 61%, Ti 39%"}, {"frequency_cm-1": 336, "symmetry": "A2u (∥ c)", "relative_intensity": 50, "raman_active": false, "kinetic_energy": "O 60%, Ti 40%", "motion": "stretches Ti–O"}, {"frequency_cm-1": 384, "symmetry": "B1g", "relative_intensity": null, "raman_active": true, "kinetic_energy": "Ti 98%"}, {"frequency_cm-1": 424, "symmetry": "Eu (⊥ c)", "relative_intensity": 61, "raman_active": false, "kinetic_energy": "O 98%", "motion": "stretches Ti–O"}, {"frequency_cm-1": 505, "symmetry": "B1g", "relative_intensity": null, "raman_active": true, "kinetic_energy": "O 98%"}, {"frequency_cm-1": 522, "symmetry": "A1g", "relative_intensity": null, "raman_active": true, "kinetic_energy": "O 100%"}, {"frequency_cm-1": 547, "symmetry": "B2u", "relative_intensity": null, "raman_active": false, "kinetic_energy": "O 100%"}, {"frequency_cm-1": 631, "symmetry": "Eg", "relative_intensity": null, "raman_active": true, "kinetic_energy": "O 100%", "motion": "stretches Ti–O"}]}, "structure": {"origin_choice": 2, "cell": {"a": 3.778, "c": 9.584}, "sites": [["Ti", "4a", 0, 0.75, 0.125], ["O", "8e", 0, 0.25, 0.0823]], "relaxed_in": "r²SCAN", "starting_structure": "a measured one from the Crystallography Open Database"}, "measured": ["The measured highest Raman-active phonon that isn't an LO mode is 639 cm⁻¹, by Raman spectroscopy, on a powder (Li et al., Nature Communications, 2023).", "A measured frequency includes anharmonicity, which a harmonic one leaves out, and a mode that the measurement doesn't see can lie higher."], "ground_state": {"method": "r²SCAN", "program": "dft", "energy_above_hull_meV_per_atom": 0, "magnetic_order": "none"}, "notes_on_the_results": {"notes": ["By symmetry, the optical modes are A1g + 2B1g + 3Eg, seen in Raman spectra alone; A2u + 2Eu, seen in infrared spectra alone; and B2u, seen in neither.", "The measured lines, matched by symmetry and order, are as quoted by Podelinska et al. (PMC11990375).", "The Born charges, as means over directions and each element's atoms, are 6.17 for Ti and −3.08 for O."]}, "run_times": {"this_property": ["r²SCAN DFPT Γ-point phonons, permittivity and Born charges with their ground state (6 atoms, 200 k-points, 480-point k-mesh for the field's response in a reduced basis): 2.4 min on 4 vCPUs (AMD EPYC)."]}}